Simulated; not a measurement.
{"film": "amorphous In–Ga–Zn oxide (In:Ga:Zn = 5:1:6)", "defect": "one added H", "series": "Added H atoms in amorphous In–Ga–Zn oxide (In:Ga:Zn = 5:1:6), from site to site", "method": "Plane-wave PAW DFT in our DFT code, at the one k-point (¼, ¼, ¼) and at the film's own fixed lattice. r²SCAN found the structures, with the middle of a smooth cutoff at 330 eV in the searches and then at 540 eV. HSE06, DD-PBE0 and HISS are single points at those structures, at 510 eV. DD-PBE0 has 1/ε∞ = 0.256 of exact exchange, by the film's calculated ε∞, and HISS is a double range-separated hybrid. An even number of electrons was relaxed without spin, and then tested for a lower magnetic state in r²SCAN, but in the hybrids only at saddles with a narrow gap. \"HSE06, relaxed\" is no single point, but has each structure converged again in HSE06. At each charge DFT relaxed starting structures about the site, and for a full shell that stayed there a learned potential proposed more. The lowest form at the site was taken, which needn't be the lowest in the cell. Where hops were searched, it then settled, step by step, into any lower minimum that it reaches with its electrons kept, either over less than 0.2 eV or, if that minimum is no hop away, by a way no higher than its lowest hop. Values are for the settled form unless they say otherwise. H was searched throughout one sphere, of radius 3.5 Å about an O, so its forms lie at different places. At +1 it's a hydroxyl. At −1 it was searched as H⁻ on metal, and separately as a hydroxyl beside two electrons that metals trap within 4.2 Å of the H, and a level takes the lower of those in each method unless it says otherwise. That second search mostly began by drawing two metals together as the O between them made way. It had no learned potential, hops or settling, so how fast its form arises is unknown, and charge 0 wasn't started from it. A hop moves an O or H by over 1.5 Å to another site, or changes what an H is bonded to. It keeps any trapped electrons at every minimum and saddle on its way, and in r²SCAN has a barrier back of at least 0.15 eV. Its barrier is r²SCAN's highest saddle over the start, with no zero-point energy or correction for images. Where it has several, those within 0.1 eV of that one were tested too, and some lower ones, as where its prefactor is large. Its rate adds the waiting time over any of them that lengthens the wait by a quarter or more in some method. An untested one may still be the slowest. A rate is along that one way, and counts no time in any minimum but the start. A hop's end may fall further. A single hop may be undone, so these aren't the activation energies of diffusion. Climbing-image nudged elastic bands (NEBs) ran towards the likeliest neighbouring minima. A saddle was sought at each hump, and any that converged was relaxed down both sides, until saddles, or NEBs with no hump, joined the two ends, or a few rounds had run. The lowest hops found are given, with each sort of end in turn. Rates are from harmonic transition-state theory with quantum modes and no thermal expansion, times Skodje and Truhlar's tunnelling factor for a parabolic barrier. A prefactor is one saddle's rate divided by exp(−barrier/kT), so it includes the zero-point energy, which the barrier leaves out. Every method's rate has r²SCAN's prefactor, in which any other mode within 15 cm⁻¹ of zero counts as 15. The modes are the whole cell's, at the lower cutoff. Structures and charges are r²SCAN's. In, Ga and Zn count as bonded to O within 2.65, 2.35 and 2.5 Å, and to H within 2.45, 2.2 and 2.25. A bond to O is broken or made if it passes that by 0.15 Å on both sides. Coordinates are in Å from the O, the vacant site, the H or the middle of two H.", "film's_making": "The film is modelled by 7 cubic, periodic and stoichiometric cells of 162 atoms, with no surface and no hydrogen of their own. A learned potential cooled each from a melt, at 10 K/ps from 1,900 to 700 K, at no pressure. 1 more of this film's cells was dropped for beginning to crystallise. r²SCAN relaxed the cells to zero pressure, though a cube keeps a shear stress of about 1 GPa, and aged them: it put a vacancy (neutral, and +2) or a proton at each O, or a hydride beside each metal atom, relaxed, undid that and relaxed again, and kept any form that was over 0.04 eV lower with no O–O or metal–metal bond. A wider search can still find lower ones. A sputtered or ALD film isn't made so, and its structure may differ.", "known_errors": "At 34 sites r²SCAN's search was repeated with twice the effort and another seed. Of their 50 lowest barriers, 37 stayed within 0.05 eV. The rest moved by a median of 24%, and three several-fold, mostly as the defect began in another form. At the full cutoff and with opposite finite differences, 12 hops' r²SCAN prefactors moved by 0.08 of a decade (root mean square; 20%), but the harmonic approximation itself wasn't tested. Converged again in cells eight times as large, in r²SCAN at the lower cutoff, 61 barriers moved by 0.10 eV (root mean square; 12% of their mean), and most where the defect rearranges the film widely. Nine more had saddles whose filled level lay over r²SCAN's conduction edge or within 0.3 eV of it, and at least four of those ionised. Even with their electrons kept at the defect, the nine fell by 25% on average (17% in HSE06 at those structures), and two by over 75%. At the same structures, 31 r²SCAN barriers differed in VASP by 0.05 eV (root mean square; 6%). Against the RPA at the same structures, 36 barriers of defects with H were on average 12% lower in r²SCAN, and 7 to 8% in HSE06 and DD-PBE0, while HISS's scattered by 12%. For 24 of bare vacancies, the root mean square difference was 5% in HSE06 and DD-PBE0, 10% in r²SCAN and 14% in HISS. ", "lab_check": "We found no measurement of single hops in a film, or of H⁻'s, so only H⁺'s long-range diffusion was tested. For H⁺ in crystalline In₂O₃, HSE06's diffusivity at 450 °C was 6 times the measured one, within our bar of 30 times, but its activation energy was 44% (0.21 eV) too high, which misses our bar of 25%. In amorphous InGaZnO₄, HSE06's diffusivity (a geometric mean of eight cells) was off from four measured ones by a factor of 12 (from the logarithms' root mean square), within the bar of 30, being about 12 times too low at 100 °C and 19 times too high at 400. Its activation energy was 54% (0.44 eV) over the slope through those four, which misses the bar of 25%, and the other methods' were 46 to 68% over. The search was widened after the first comparison, in which HSE06 had a factor of 14 and 61%. The four are from one study, by way of a later paper's figure, of films rich in H whose ratio we took to be 1:1:1, and don't lie on one line: deuterium's slope up to 200 °C is 0.89 eV, and H's from 300 °C is 1.29. In crystalline ZnO, where we set no bar as measured slopes disagree, HSE06's diffusivity at 300 °C was about 85 times two measured ones, which traps may lower. Models of films' anneals and transistors' drift that were built on like calculations have missed their tests against measurements.", "cell": {"atoms": "In30 Ga6 Zn36 O90", "side_Å": 12.78, "film's_density_g/cm³": 6.14}, "site": "cell 5, site 148, an O that was chosen at random, apart from its cell's others", "charges": [{"charge": "+1", "start": {"hydrogen_is": "a hydroxyl", "hydrogen": [{"nearest_O_Å": 1.007, "next_O_Å": 1.6, "between_those_O_Å": 2.6, "nearest_O's_metals": "Zn at 1.98 Å (4 O), Zn at 2.00 Å (4 O), In at 2.20 Å (5 O)", "Bader_charge_e": 0.63}]}, "search": "18 relaxations at neighbouring places, 24 NEBs and 28 saddles", "hops": [{"hop": "the proton moves to another O", "saddles_on_the_way": 3, "at_the_highest": "a rearrangement on the way", "H_moves_Å": [1.69], "film's_change": {"furthest_move": "Zn by 1.46 Å", "move_over_0.5_Å": "3 Zn, 2 O and 1 Ga", "bonds_broken": "1 In–O, 1 Ga–O and 4 Zn–O", "bonds_made": "1 In–O and 3 Zn–O"}, "saddle": {"its_unstable_mode_moves_most": "O", "hydrogen": [{"nearest_O_Å": 1.007, "next_O_Å": 1.59, "between_those_O_Å": 2.6, "nearest_O's_metals": "Zn at 1.97 Å (4 O), Zn at 1.99 Å (4 O), In at 2.20 Å (5 O)", "Bader_charge_e": 0.63}], "moving_O's_metals": "In at 2.00 Å (5 O), In at 2.04 Å (5 O)", "atoms_within_3.5_Å_of_the_moving_O_xyz": "O 0.00 0.00 0.00; In -0.50 -0.30 1.91; In 0.93 -1.09 -1.45; Ga 2.51 1.18 -0.12; O 1.98 0.72 -1.83; In -2.53 -0.96 -0.95; O -0.96 -1.32 -2.42; O -2.69 -0.66 1.09; O -1.64 2.53 0.73; O 1.83 2.30 1.20; O -0.30 -2.49 1.97; O 1.19 -2.96 -0.39; O 3.16 -0.44 0.53; O 1.26 0.02 3.07; O -2.57 0.95 -1.88; Zn -1.79 2.64 -1.16; H 0.69 -2.60 2.12; Zn -0.63 -3.43 0.24", "imaginary_wavenumber_cm⁻¹": 138}, "end": {"hydrogen_is": "a hydroxyl", "hydrogen": [{"nearest_O_Å": 1.0, "next_O_Å": 1.72, "between_those_O_Å": 2.71, "nearest_O's_metals": "In at 2.19 Å (5 O), In at 2.20 Å (5 O), In at 2.42 Å (6 O)", "Bader_charge_e": 0.63}]}, "end_over_the_start_eV": {"r²SCAN": 0.22, "HSE06": 0.22, "DD-PBE0": 0.21, "HISS": 0.05, "HSE06, relaxed": 0.23}, "barrier_eV": {"r²SCAN": 0.44, "HSE06": 0.52, "DD-PBE0": 0.52, "HISS": 0.6, "HSE06, relaxed": 0.53}, "barrier's_range_across_methods": {"eV": 0.16, "percent_of_their_mean": 31}, "zero-point_change_eV": -0.04, "other_saddles_that_slow_it": [{"over_r²SCAN's_highest_eV": {"r²SCAN": -0.08, "HSE06": -0.17, "DD-PBE0": -0.18, "HISS": -0.39}, "imaginary_wavenumber_cm⁻¹": 50, "zero-point_change_eV": 0.01, "prefactor_THz": {"100 °C": 2.4, "250 °C": 2.7, "400 °C": 2.9}}], "rates": {"100 °C": {"prefactor_THz": 20.0, "log10_of_the_rate_per_second": {"r²SCAN": 7.1, "HSE06": 6.3, "DD-PBE0": 6.2, "HISS": 5.1, "HSE06, relaxed": 6.1}, "range_in_decades": 1.9, "H's_rate_over_D's": 1.0}, "250 °C": {"prefactor_THz": 18.0, "log10_of_the_rate_per_second": {"r²SCAN": 8.6, "HSE06": 8.2, "DD-PBE0": 8.2, "HISS": 7.4, "HSE06, relaxed": 8.1}, "range_in_decades": 1.2, "H's_rate_over_D's": 1.0}, "400 °C": {"prefactor_THz": 17.0, "log10_of_the_rate_per_second": {"r²SCAN": 9.5, "HSE06": 9.2, "DD-PBE0": 9.2, "HISS": 8.7, "HSE06, relaxed": 9.1}, "range_in_decades": 0.8, "H's_rate_over_D's": 1.0}}, "notes": ["Its rates, and H's over D's (in r²SCAN), count the other saddle given too, while the barrier and the prefactor beside them are those of r²SCAN's highest alone. A height over it is from single points at both saddles, as the search left them, with spin tested only at a narrow gap. Relaxed HSE06 takes HSE06's."]}, {"hop": "the proton moves to another O", "saddles_on_the_way": 3, "at_the_highest": "H turns on its O", "H_moves_Å": [3.73], "film's_change": {"furthest_move": "Zn by 1.45 Å", "move_over_0.5_Å": "2 Zn and 3 O", "bonds_broken": "1 In–O, 1 Ga–O and 3 Zn–O", "bonds_made": "1 In–O and 2 Zn–O"}, "saddle": {"its_unstable_mode_moves_most": "H", "hydrogen": [{"nearest_O_Å": 0.96, "next_O_Å": 2.08, "between_those_O_Å": 2.77, "nearest_O's_metals": "Zn at 1.88 Å (4 O), Zn at 1.89 Å (4 O)", "Bader_charge_e": 0.59}], "atoms_within_3.5_Å_of_the_moving_H_xyz": "H 0.00 0.00 0.00; O 0.12 -0.93 0.22; O 0.82 1.04 -1.61; Zn 0.64 -1.74 -1.41; O -2.06 0.87 -0.86; In 1.18 2.19 0.02; O -0.52 2.06 1.34; Zn 0.24 -1.93 1.80; In -1.96 0.52 1.96; In -1.12 0.66 -2.70; O -1.07 -1.51 -2.57; Zn -3.11 -0.72 -0.59; O -0.86 -0.99 3.05; In -1.97 2.86 -0.08; O 2.65 1.78 1.39; O 2.49 -1.36 -2.03", "imaginary_wavenumber_cm⁻¹": 268}, "end": {"hydrogen_is": "a hydroxyl", "hydrogen": [{"nearest_O_Å": 0.972, "next_O_Å": 2.41, "between_those_O_Å": 2.86, "nearest_O's_metals": "Zn at 2.07 Å (4 O), Zn at 2.12 Å (4 O), In at 2.19 Å (6 O)", "Bader_charge_e": 0.57}]}, "end_over_the_start_eV": {"r²SCAN": 0.29, "HSE06": 0.34, "DD-PBE0": 0.33, "HISS": 0.23, "HSE06, relaxed": 0.34}, "barrier_eV": {"r²SCAN": 1.15, "HSE06": 1.2, "DD-PBE0": 1.19, "HISS": 1.11, "HSE06, relaxed": 1.21}, "barrier's_range_across_methods": {"eV": 0.1, "percent_of_their_mean": 9}, "zero-point_change_eV": -0.03, "other_saddles_that_slow_it": [{"over_r²SCAN's_highest_eV": {"r²SCAN": -0.08, "HSE06": -0.11, "DD-PBE0": -0.11, "HISS": -0.11}, "imaginary_wavenumber_cm⁻¹": 996, "zero-point_change_eV": -0.09, "prefactor_THz": {"100 °C": 280.0, "250 °C": 96.0, "400 °C": 58.0}}], "rates": {"100 °C": {"prefactor_THz": 170.0, "log10_of_the_rate_per_second": {"r²SCAN": -1.4, "HSE06": -2.0, "DD-PBE0": -1.9, "HISS": -0.7, "HSE06, relaxed": -2.1}, "range_in_decades": 1.4, "H's_rate_over_D's": 1.4}, "250 °C": {"prefactor_THz": 180.0, "log10_of_the_rate_per_second": {"r²SCAN": 3.1, "HSE06": 2.6, "DD-PBE0": 2.7, "HISS": 3.5, "HSE06, relaxed": 2.5}, "range_in_decades": 1.0, "H's_rate_over_D's": 1.5}, "400 °C": {"prefactor_THz": 200.0, "log10_of_the_rate_per_second": {"r²SCAN": 5.4, "HSE06": 5.1, "DD-PBE0": 5.2, "HISS": 5.8, "HSE06, relaxed": 5.1}, "range_in_decades": 0.8, "H's_rate_over_D's": 1.6}}, "notes": ["Its rates, and H's over D's (in r²SCAN), count the other saddle given too, while the barrier and the prefactor beside them are those of r²SCAN's highest alone. A height over it is from single points at both saddles, as the search left them, with spin tested only at a narrow gap. Relaxed HSE06 takes HSE06's."]}, {"hop": "the proton moves to another O", "saddles_on_the_way": 4, "H_moves_Å": [2.75], "film's_change": {"furthest_move": "O by 1.15 Å", "move_over_0.5_Å": "5 O and 2 Zn", "bonds_broken": "2 In–O, 1 Ga–O and 4 Zn–O", "bonds_made": "1 In–O, 1 Ga–O and 2 Zn–O"}, "saddle": {"its_unstable_mode_moves_most": "H", "hydrogen": [{"nearest_O_Å": 1.205, "next_O_Å": 1.22, "between_those_O_Å": 2.39, "nearest_O's_metals": "Zn at 1.96 Å (4 O), Zn at 2.06 Å (4 O), In at 2.10 Å (4 O)", "Bader_charge_e": 0.59}], "atoms_within_3.5_Å_of_the_moving_H_xyz": "H 0.00 0.00 0.00; O 0.55 -0.25 -1.04; O -0.63 -0.16 1.03; Zn 0.06 -1.86 0.15; In 0.86 1.81 -1.31; In -2.24 1.05 0.26; O -0.72 2.60 -0.22; In -0.52 0.87 2.87; Zn 0.44 -1.10 -2.81; O 1.61 -2.34 1.15; O -1.30 -2.74 -0.69; O 0.83 2.26 2.14; O 2.55 2.24 -0.24; O -2.18 1.37 -2.34", "imaginary_wavenumber_cm⁻¹": 833}, "end": {"hydrogen_is": "a hydroxyl", "hydrogen": [{"nearest_O_Å": 0.971, "next_O_Å": 2.19, "between_those_O_Å": 2.78, "nearest_O's_metals": "Zn at 2.03 Å (4 O), In at 2.14 Å (5 O), In at 2.27 Å (5 O)", "Bader_charge_e": 0.57}]}, "end_over_the_start_eV": {"r²SCAN": 0.78, "HSE06": 0.8, "DD-PBE0": 0.79, "HISS": 0.61, "HSE06, relaxed": 0.81}, "barrier_eV": {"r²SCAN": 1.28, "HSE06": 1.31, "DD-PBE0": 1.31, "HISS": 1.23, "HSE06, relaxed": 1.32}, "barrier's_range_across_methods": {"eV": 0.09, "percent_of_their_mean": 7}, "zero-point_change_eV": -0.1, "rates": {"100 °C": {"prefactor_THz": 340.0, "log10_of_the_rate_per_second": {"r²SCAN": -2.7, "HSE06": -3.1, "DD-PBE0": -3.2, "HISS": -2.1, "HSE06, relaxed": -3.3}, "range_in_decades": 1.3, "H's_rate_over_D's": 4.2}, "250 °C": {"prefactor_THz": 130.0, "log10_of_the_rate_per_second": {"r²SCAN": 1.8, "HSE06": 1.5, "DD-PBE0": 1.5, "HISS": 2.3, "HSE06, relaxed": 1.4}, "range_in_decades": 0.9, "H's_rate_over_D's": 2.7}, "400 °C": {"prefactor_THz": 79.0, "log10_of_the_rate_per_second": {"r²SCAN": 4.3, "HSE06": 4.1, "DD-PBE0": 4.1, "HISS": 4.7, "HSE06, relaxed": 4.0}, "range_in_decades": 0.7, "H's_rate_over_D's": 2.2}}}]}, {"charge": "−1", "start": {"hydrogen_is": "H on metal", "hydrogen": [{"nearest_O_Å": 2.465, "its_metals": "In at 1.83 Å (5 O)", "Bader_charge_e": -0.44}]}, "search": "40 relaxations at neighbouring places, 14 NEBs and 17 saddles", "ionising": "It can give electrons to the conduction band, as it becomes a hydroxyl. In r²SCAN the lowest such way found has its top 0.97 eV over the start. That is only an upper bound, and has no rate, since the band lies well over its true edge at this k-point.", "hops": [{"hop": "H moves among the metals", "saddles_on_the_way": 2, "H_moves_Å": [2.17], "film's_change": {"furthest_move": "O by 0.63 Å", "move_over_0.5_Å": "1 O", "bonds_broken": "2 In–O", "bonds_made": "1 In–O and 1 Zn–O"}, "saddle": {"its_unstable_mode_moves_most": "H", "hydrogen": [{"nearest_O_Å": 2.42, "its_metals": "Ga at 1.82 Å (4 O), In at 2.42 Å (5 O)", "Bader_charge_e": -0.48}], "atoms_within_3.5_Å_of_the_moving_H_xyz": "H 0.00 0.00 0.00; Ga -1.28 -0.15 -1.28; O -0.12 1.15 -2.13; In 1.94 0.65 -1.30; O -1.10 -2.03 -0.98; O 1.58 0.16 1.99; O -2.36 0.96 -0.16; O 1.90 -1.52 -1.07; In -0.94 -2.30 1.18; Zn 2.16 -1.59 0.97; Zn 0.84 2.23 1.59; O -0.71 1.32 2.53; Zn -1.31 2.51 -0.94; Zn -2.34 0.59 1.89; Ga 0.57 -2.73 -1.53; O 0.03 3.37 0.14; Ga 0.39 -0.11 3.40; O 1.00 -3.15 1.09", "imaginary_wavenumber_cm⁻¹": 231}, "end": {"hydrogen_is": "H on metal", "hydrogen": [{"nearest_O_Å": 2.402, "its_metals": "Zn at 1.75 Å (4 O), In at 1.77 Å (5 O)", "Bader_charge_e": -0.39}]}, "end_over_the_start_eV": {"r²SCAN": -0.7, "HSE06": -0.75, "DD-PBE0": -0.75, "HISS": -0.85, "HSE06, relaxed": -0.75}, "barrier_eV": {"r²SCAN": 0.36, "HSE06": 0.39, "DD-PBE0": 0.4, "HISS": 0.48, "HSE06, relaxed": 0.4}, "barrier's_range_across_methods": {"eV": 0.12, "percent_of_their_mean": 30}, "zero-point_change_eV": -0.06, "rates": {"100 °C": {"prefactor_THz": 46.0, "log10_of_the_rate_per_second": {"r²SCAN": 8.8, "HSE06": 8.4, "DD-PBE0": 8.3, "HISS": 7.1, "HSE06, relaxed": 8.3}, "range_in_decades": 1.6, "H's_rate_over_D's": 1.4}, "250 °C": {"prefactor_THz": 34.0, "log10_of_the_rate_per_second": {"r²SCAN": 10.0, "HSE06": 9.7, "DD-PBE0": 9.7, "HISS": 8.9, "HSE06, relaxed": 9.7}, "range_in_decades": 1.2, "H's_rate_over_D's": 1.2}, "400 °C": {"prefactor_THz": 30.0, "log10_of_the_rate_per_second": {"r²SCAN": 10.7, "HSE06": 10.5, "DD-PBE0": 10.5, "HISS": 9.8, "HSE06, relaxed": 10.5}, "range_in_decades": 0.9, "H's_rate_over_D's": 1.2}}}, {"hop": "H moves among the metals", "saddles_on_the_way": 1, "H_moves_Å": [2.9], "film's_change": {"furthest_move": "O by 1.07 Å", "move_over_0.5_Å": "1 O and 1 Zn", "bonds_broken": "1 In–O and 1 Zn–O"}, "saddle": {"its_unstable_mode_moves_most": "H", "hydrogen": [{"nearest_O_Å": 2.015, "its_metals": "Ga at 1.63 Å (4 O), In at 1.97 Å (5 O)", "Bader_charge_e": -0.41}], "atoms_within_3.5_Å_of_the_moving_H_xyz": "H 0.00 0.00 0.00; Ga 0.60 0.71 -1.34; In 1.09 -1.36 0.92; O -0.82 -0.44 1.79; O -0.22 2.12 -0.20; O 1.28 -1.14 -1.29; Zn -0.30 1.52 1.81; In -2.37 -0.93 0.54; O -2.49 -0.82 -1.48; O -0.19 0.45 -3.03; O 1.47 -0.71 2.93; In -1.04 -1.48 -2.83; O 2.04 1.79 -2.00; O 0.28 -3.26 1.04", "imaginary_wavenumber_cm⁻¹": 507}, "end": {"hydrogen_is": "H on metal", "hydrogen": [{"nearest_O_Å": 2.275, "its_metals": "Ga at 1.72 Å (4 O), In at 2.05 Å (4 O), In at 2.26 Å (5 O)", "Bader_charge_e": -0.5}]}, "end_over_the_start_eV": {"r²SCAN": 0.59, "HSE06": 0.59, "DD-PBE0": 0.6, "HISS": 0.62, "HSE06, relaxed": 0.58}, "barrier_eV": {"r²SCAN": 1.53, "HSE06": 1.53, "DD-PBE0": 1.54, "HISS": 1.6, "HSE06, relaxed": 1.53}, "barrier's_range_across_methods": {"eV": 0.08, "percent_of_their_mean": 5}, "zero-point_change_eV": 0.01, "rates": {"100 °C": {"prefactor_THz": 14.0, "log10_of_the_rate_per_second": {"r²SCAN": -7.5, "HSE06": -7.5, "DD-PBE0": -7.6, "HISS": -8.5, "HSE06, relaxed": -7.5}, "range_in_decades": 1.0, "H's_rate_over_D's": 1.1}, "250 °C": {"prefactor_THz": 17.0, "log10_of_the_rate_per_second": {"r²SCAN": -1.5, "HSE06": -1.5, "DD-PBE0": -1.6, "HISS": -2.2, "HSE06, relaxed": -1.5}, "range_in_decades": 0.7, "H's_rate_over_D's": 1.2}, "400 °C": {"prefactor_THz": 18.0, "log10_of_the_rate_per_second": {"r²SCAN": 1.8, "HSE06": 1.8, "DD-PBE0": 1.8, "HISS": 1.3, "HSE06, relaxed": 1.8}, "range_in_decades": 0.6, "H's_rate_over_D's": 1.2}}}]}], "note_on_the_runs": "A run of rough relaxations has up to four, with the time of all and the steps of the longest.", "run_times": ["rough r²SCAN relaxations of a search, in our DFT code, 15 runs (163 atoms): 113 to 855 s each on 8 vCPUs (AMD EPYC, Intel Xeon).", "rough r²SCAN bands, with their saddles and descents, in our DFT code, 38 runs (163 atoms): 91 to 2,391 s each on 8 vCPUs (AMD EPYC, Intel Xeon).", "r²SCAN saddle search and single point, in our DFT code, 6 runs (163 atoms): 182 to 690 s each on 8 vCPUs (AMD EPYC, Intel Xeon).", "single points in HSE06, DD-PBE0, HISS, with the search for lower states, in our DFT code, 5 runs (163 atoms): 38 to 76 s each on one H100.", "HSE06 saddle search and single point, in our DFT code, 2 runs (163 atoms): 30 s each on one H100.", "r²SCAN relaxation and single point, in our DFT code, 5 runs (163 atoms): 150 to 580 s each on 8 vCPUs (AMD EPYC, Intel Xeon).", "HSE06 relaxation and single point, in our DFT code, 2 runs (163 atoms): 21 to 24 s each on one H100.", "the whole cell's rough r²SCAN force constants, by finite differences, in our DFT code, 7 runs (163 atoms): 164 to 228 s each on one H100.", "HSE06 saddle search and single point, in our DFT code, 3 runs (163 atoms): 25 to 27 s each on one H200.", "single points in HSE06, DD-PBE0, HISS, with the search for lower states, in our DFT code, 5 runs (163 atoms): 36 to 40 s each on one H200.", "HSE06 relaxation and single point, in our DFT code, 3 runs (163 atoms): 21 to 22 s each on one H200.", "the whole cell's rough r²SCAN force constants, by finite differences, in our DFT code, 3 runs (163 atoms): 141 to 161 s each on one H200.", "rough r²SCAN relaxations of a search, in our DFT code (163 atoms): 191 s on 4 vCPUs (AMD EPYC).", "single points in r²SCAN, HSE06, DD-PBE0, HISS, with the search for lower states, in our DFT code, 6 runs (163 atoms): 40 to 67 s each on one H100."]}